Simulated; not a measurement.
{"formula": "Na15Sn4", "space_group": "I-43d", "property": "Bader charges", "method": {"name": "r²SCAN, with Bader's analysis of the density", "program": "our DFT code", "known_error": "In our tests on over 100 crystals, our DFT code's and VASP's mean charges of an element differed by 0.01 e in the median, and by about 0.3 e at most, in perchlorates, where our DFT code's match a calculation with all the electrons."}, "notes": ["A Bader charge is not an oxidation state: in a salt it's usually smaller, and in an alloy it also counts how the atoms share the space.", "Our own script averages the atoms' charges, and gives any maximum of the density on a bond between two like atoms of a non-metal or metalloid to those atoms.", "Electrons between the atoms, as in an electride, count as an atom's unless the density has a maximum there.", "The values leave out spin–orbit coupling."], "values": {"mean_charges_e": {"Na": 0.72, "Sn": -2.71}, "mean_basin_volumes_Å3": {"Na": 13.4, "Sn": 89.3}}, "structure": {"cell": {"a": 13.066}, "sites": [["Na", "12a", 0.375, 0, 0.25], ["Na", "48e", 0.039, 0.3755, 0.151], ["Sn", "16c", 0.2078, 0.2078, 0.2078]], "relaxed_in": "r²SCAN", "starting_structure": "a measured one from the Crystallography Open Database"}, "ground_state": {"method": "r²SCAN", "program": "our DFT code", "energy_above_hull_meV_per_atom": 0, "magnetic_order": "none"}, "run_times": {"this_property": ["Our DFT code, r²SCAN single point with Bader charges (38 atoms, 5×5×5 k-mesh): 48 s on 16 vCPUs (Intel Xeon)."]}}